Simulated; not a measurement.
{"formula": "Ac2NpO6", "space_group": "Pnnm", "property": "magnetic ground state among collinear orders", "method": {"name": "r²SCAN", "program": "dft", "known_error": "On compounds of Ce, Yb and the actinides in our tests, it told rightly whether a magnet has a net moment or is an antiferromagnet in 29 of 41, and gave moments to 30 of 43 that have no magnetic order."}, "notes": ["The moments are spins alone, and a site's is that within a sphere whose radius is about 0.4 of its atom's shortest bond.", "A label such as O1 counts that element's sites, in the structure's order.", "The values with spin–orbit coupling rest on a further run, with no atom moved and the spins started along c. All the others leave it out. A small change in an actinide's spin doesn't show that the coupling matters little.", "A partly filled 5f shell has several states in r²SCAN, and a calculation can end in one that is up to 0.1 eV per atom above the lowest, with another gap and another ranking of the magnetic orders.", "The moments on neptunium are the spins alone, without the orbital moment, which opposes the spin and is usually as large or larger. The real moments on neptunium, and their order, may be quite different, or they may vanish.", "r²SCAN puts the filled 5f levels of neptunium too high and the empty ones too low, so the real gap may be much wider than r²SCAN's, as it was by 1.5 to 2 eV in our tests of three dioxides.", "With spin–orbit coupling a gap in r²SCAN is usually too narrow, so it needn't be nearer the real one than the gap without."], "caution": "Some of these results are doubtful; see the notes after them.", "values": {"magnetic_order": "ferromagnetic", "kind_of_order_is_decided_in_this_method": false, "net_moment_μB_per_formula_unit": 1.0, "magnetisation_T": 0.064, "site_moments_μB": {"Np": 0.99, "O1": -0.05, "O2": -0.04}, "with_spin_orbit": {"sizes_of_spin_moments_μB": {"Np": 0.92}, "net_spin_moment_μB_per_formula_unit": 0.95}, "without_it_on_the_same_k_points": {"sizes_of_spin_moments_μB": {"Np": 0.99}, "net_spin_moment_μB_per_formula_unit": 1.0}, "list_of_orders": [{"order": "spins opposed in none of the Np–Np pairs at 6.10 Å, all at 6.19 Å and half at 6.47 Å", "energy_meV_per_magnetic_atom": 0.0}, {"order": "spins opposed in all of the Np–Np pairs at 6.10 Å, all at 6.19 Å and half at 6.47 Å", "energy_meV_per_magnetic_atom": 0.0}, {"order": "parallel spins", "energy_meV_per_magnetic_atom": 0}, {"order": "spins opposed in none of the Np–Np pairs at 6.10 Å, none at 6.19 Å and half at 6.47 Å", "energy_meV_per_magnetic_atom": 0.1}]}, "structure": {"cell": {"a": 6.097, "b": 6.189, "c": 9.588}, "sites": [["Ac", "4e", 0, 0, 0.2842], ["Np", "2c", 0, 0.5, 0], ["O", "4g", 0.2878, 0.341, 0], ["O", "8h", 0.1458, 0.6887, 0.1561]], "relaxed_in": "r²SCAN", "starting_structure": "a calculated one from the Alexandria database"}, "ground_state": {"method": "r²SCAN", "program": "dft", "energy_above_hull_meV_per_atom": 0}, "notes_on_the_results": {"notes": ["By their coarse meshes of k-points, the list's energies can be several meV off.", "The lowest orders that were compared lie within 1 meV per magnetic atom of each other, so in this method the crystal would order only below about 10 K, if at all, unless other pairs of spins couple more strongly.", "The magnetic order is undecided, since the lowest states are too close to rank with confidence. One of them has opposed spins and no net moment, and the values are for another.", "This is the lowest state found from seven collinear starts. The list's distances and energies, per Np, are from rougher runs with fewer k-points, on the structure relaxed from parallel spins. With the full k-points, and relaxed only where that promised a gain, the best other state lies within 0.1 meV per Np of it. The list leaves out further states, from +0.2 up."]}}